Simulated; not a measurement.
{"formula": "YAl2", "space_group": "Fd-3m", "property": "relaxed structure and ground state", "method": {"name": "PBEsol", "program": "VASP 6.6.1", "in_general": "The crystal is relaxed with density functional theory in VASP, a plane-wave PAW code, using PBEsol, a GGA functional, with spin. DFT starts from a learned potential's guess (PET-MAD or PET-OMat) where that lies near the starting structure, and from the starting structure too where the guess goes far. A few collinear magnetic orders are tried wherever a moment survives, and the relaxation keeps the starting symmetry unless such an order lowers it. All this is at 0 K, for perfectly ordered crystals, without zero-point energy, spin–orbit coupling, a Hubbard U or long-range dispersion forces. VASP gives the energies, forces and stresses, and our own optimiser moves the atoms and the cell, with the stress corrected for the finite cutoff."}, "structure": {"origin_choice": 2, "cell": {"a": 7.813}, "sites": [["Y", "8a", 0.125, 0.125, 0.125], ["Al", "16d", 0.5, 0.5, 0.5]], "relaxed_in": "PBEsol", "starting_structure": "a calculated one from the Materials Project", "before_relaxation": {"space_group": "Fd-3m", "origin_choice": 2, "cell": {"a": 7.849}, "sites": [["Y", "8a", 0.125, 0.125, 0.125], ["Al", "16d", 0.5, 0.5, 0.5]]}}, "values": {"volume_Å3_per_atom": 19.88, "density_g_per_cm3": 3.98, "formation_energy_eV_per_atom": -0.553, "band_gap_eV": 0.0, "magnetic_order": "none"}, "notes_on_the_results": {"notes": ["Relaxed YAl₂: space group Fd-3m, 6 atoms in the primitive cell, 19.88 Å³ per atom, 3.98 g/cm³", "Neighbours: Y has 12 Al at 3.24 Å and 4 Y at 3.38 Å. Al has 6 Al at 2.76 Å and 6 Y at 3.24 Å [icosahedron].", "Formation energy: −0.553 eV per atom, from hcp Y (space group P6_3/mmc) and fcc Al (space group Fm-3m).", "Magnetism: no moments. No lower state came from starting with parallel spins.", "Band gap (PBEsol): none, so it is a metal. The density of states at the Fermi level, averaged over about 0.1 eV, is 0.69 per eV per atom."]}, "run_times": {"this_calculation": ["VASP, PBEsol single point, 4 runs (6 atoms): from 12 s (4×4×4 k-mesh, spin-polarised, light settings) to 29 s (6×6×6 k-mesh, spin-polarised, light settings) on 16 vCPUs, summing to 69 s.", "The learned potential PET-OMat, finite-difference Hessian to precondition DFT's relaxation (6 atoms): 10 s on 4 vCPUs (AMD EPYC).", "VASP, PBEsol relaxation (6 atoms, 6×6×6 k-mesh, 2 steps): 23 s on 16 vCPUs (AMD EPYC).", "VASP, PBEsol single point with band energies (6 atoms, 7×7×7 k-mesh, bands at 45 k-points): 24 s on 16 vCPUs (AMD EPYC).", "Together these used 32 vCPU-minutes."]}}